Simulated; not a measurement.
{"formula": "FePd6Zn2", "space_group": "P4_2/mnm", "property": "relaxed structure and formation energy", "method": {"name": "r²SCAN", "program": "dft", "known_error": "On magnetic metals in our tests, it missed measured formation enthalpies by 0.08 eV per atom and volumes by 2% on average. Its competing phases and elements may have used any of our builds. Put on one zero, their energies agreed within 0.13 meV per atom in nine of ten, but about one magnetic run in fifty ended in another state."}, "notes": ["A learned potential took the relaxation's first steps, and DFT finished it. No distortion of lower symmetry was looked for, except any that an order of spins or orbitals brings, so the crystal may be unstable against one.", "The hull is built from a list of measured and predicted phases of these elements, in the same method. Most of those were relaxed by a learned potential and then loosely by DFT, which in a few left the potential's cell as it was.", "In our tests the cohesive energies of 22 transition metals missed by 0.4 eV per atom on average, and a compound carries its elements' errors in proportion.", "The states at the Fermi level are averaged over about 0.1 eV.", "A label such as Pd1 counts that element's sites, in the structure's order.", "The formation energy is relative to ferromagnetic bcc Fe, fcc Pd (ferromagnetic in r²SCAN, unlike the real metal; the moments lower that metal by about 10 meV per Pd atom) and hcp Zn.", "Our list of phases has no other structure of this formula, so none was compared.", "r²SCAN puts the magnetic metals Cr, Fe and Co too low in energy beside many of their compounds, so one that has been made can seem unstable, most of all where that element is among its competing phases. In our tests, the formation energies of CoSb, Co₂P, Zr₂Co, HfCo₂, FeGe, FeSi and Cr₃Si lay about 0.1 to 0.2 eV per atom above measured ones, but those of Pt's alloys with Cr or Fe (CrPt₃, FePt, FePt₃ and Fe₃Pt) lay about as far below.", "r²SCAN can give a metal moments that are too large, or that the real one lacks, and can choose the wrong order."], "caution": "Some of these results are doubtful; see the notes after them.", "values": {"formation_energy_eV_per_atom": -0.368, "energy_above_hull_meV_per_atom": 6, "cohesive_energy_eV_per_atom": 3.95, "band_gap_eV": 0.0, "states_at_fermi_level_per_eV_per_atom": 0.37, "unenhanced_sommerfeld_coefficient_mJ_per_K2_per_mol_of_atoms": 0.86, "density_g_per_cm3": 10.64, "volume_Å3_per_atom": 14.31, "magnetic_order": "ferromagnetic", "kind_of_order_is_decided_in_this_method": false, "net_moment_μB_per_formula_unit": 4.19, "dimensions_of_bonding": 3, "is_polar": false, "nearest_neighbours_Å": {"Fe–Pd": 2.53, "Pd–Zn": 2.61}, "neighbours": {"Fe": "8 Pd (4 at 2.53 and 4 at 2.58 Å) and 4 Zn at 2.98 Å [distorted cuboctahedron]", "Pd1": "2 Fe at 2.53 Å, 4 Zn (2 at 2.65 and 2 at 2.81 Å) and 7 Pd (2 at 2.76, 4 at 2.82 and 1 at 3.01 Å)", "Pd2": "1 Fe at 2.58 Å, 3 Zn (1 at 2.61 and 2 at 2.66 Å) and 8 Pd at 2.76 to 2.85 Å [cuboctahedron]", "Zn": "10 Pd at 2.61 to 2.81 Å and 2 Fe at 2.98 Å [cuboctahedron]"}, "lowest_mixture_of_other_formulas": [{"formula": "Pd2Zn", "space_group": "Pnma", "share_of_atoms": 0.667, "formation_energy_eV_per_atom": -0.48, "structure_is_from": "the Materials Project"}, {"formula": "FePd2", "space_group": "I4/mmm", "share_of_atoms": 0.333, "formation_energy_eV_per_atom": -0.161, "structure_is_from": "Alexandria"}], "energy_above_that_mixture_meV_per_atom": 6}, "structure": {"cell": {"a": 7.957, "c": 4.068}, "sites": [["Fe", "2a", 0, 0, 0], ["Pd", "4f", 0.366, 0.366, 0], ["Pd", "8i", 0.0217, 0.3233, 0], ["Zn", "4g", 0.3063, 0.6937, 0]], "relaxed_in": "r²SCAN", "before_relaxation": {"source": "a calculated one from the Alexandria database", "space_group": "P4_2/mnm", "cell": {"a": 8.039, "c": 4.102}, "sites": [["Fe", "2a", 0, 0, 0], ["Pd", "4f", 0.3652, 0.3652, 0], ["Pd", "8i", 0.0212, 0.3239, 0], ["Zn", "4g", 0.3073, 0.6927, 0]]}}, "notes_on_the_results": {"notes": ["The magnetic order is undecided, since the lowest states are too close to rank with confidence."]}, "run_times": {"relaxation_and_ground_state": ["The learned potential PET-OMat, first guess at the structure, which DFT may not use (18 atoms): 11 s on 4 vCPUs (AMD EPYC).", "r²SCAN single point, 2 runs (18 atoms): 16 s (180 k-points, light settings) and 33 s (32 k-points, spin-polarised) on 4 vCPUs.", "r²SCAN single point, 8 runs (spin-polarised): from 11 s (18 atoms, 192 k-points, light settings) to 88 s (72 atoms, 48 k-points, light settings) on 16 vCPUs, summing to 4.0 min.", "r²SCAN relaxation (18 atoms, 160 k-points, spin-polarised, 6 steps): 16 s on 16 vCPUs (AMD EPYC).", "r²SCAN single point (18 atoms, 350 k-points, spin-polarised): 3.6 min on 32 vCPUs (Intel Xeon).", "r²SCAN single point with band energies (18 atoms, 350 k-points, bands at 108 k-points, spin-polarised): 32 s on 16 vCPUs (AMD EPYC).", "Together these used 3.2 vCPU-hours."]}}